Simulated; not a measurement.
{"material": "amorphous Hf₆₂Y₂₀Mg₁₈ oxynitride with 30% N", "nominal_atomic_percent": {"Hf": 24.84, "Mg": 7.21, "N": 17.98, "O": 41.95, "Y": 8.01}, "how_its_cells_were_made": "The learned potential PET-MAD-S 1.6 cooled 6 melts of about 100 atoms (starting temperature 4500 K) at 98 to 99 K/ps, with its pressure corrected to DFT's, to 45% of their starting temperature, and then to 300 K in a few ps. VASP, in r²SCAN+rVV10 without spin, then relaxed each glass's atoms and volume at 0 K. Springs kept the hot anions from pairing. So fast a quench leaves more disorder than a real glass has, and the composition may really crystallise or unmix.", "cells": 6, "density": {"method": "The volume that VASP's r²SCAN+rVV10 gave after the learned potential's quench.", "known_error": "It was 4% from the measured density (root mean square) in 45 oxide glasses and dense films.", "g_per_cm3": 7.98}, "thermal_conductivity": {"method": "Calculated by the harmonic theory of Allen and Feldman, in r²SCAN+rVV10 without spin, by our plane-wave PAW DFT code. That relaxed each cell's atoms again at its volume, to 0.003 eV/Å, and found its force constants by perturbation theory, at 500 eV and Γ. They were interpolated to 4×4×4 wavevectors, with the long-ranged forces of the Born charges. A mode's diffusivity sums its couplings to the others by the heat flux, and we gave that sum's delta function a Gaussian's standard deviation of 1.1 meV, which is four spacings of the lower half of the modes. The modes have Bose–Einstein statistics, and the structure is frozen at every temperature. Anharmonicity, the long free paths of sound waves, any electrons' heat and a film's interfaces are left out.", "known_error": "It usually reads low, and it failed its check on films. For about 55 bulk oxide glasses at room temperature, it gave a median 0.8 of the measured value, and 0.65 to 1.1 for eight in ten. About a quarter of those were measured as diffusivities, which we multiplied by our own heat capacities. For 19 oxide and nitride films the median was 0.8 too, but that range was 0.5 to 1.6, and it predicted the changes between one laboratory's films no better than assuming none. In–Zn and In–Ga–Zn oxides read 0.45 to 0.75, and no oxide of Hf or Zr could be checked. Other temperatures are nearly unchecked, and the cold values can be much lower still, as Si₃N₄'s was at 100 K.", "numerical_tests": "In tests on three to fourteen oxide cells each, other k-points, a higher cutoff or HSE06 moved the value at 300 K by under 2%. Twice the atoms moved Al₂O₃'s by 2%, and SiO₂'s by −1 ± 8%. VASP's force constants, with our own sum, agreed within 3% in two cells.", "cautions": ["Some of these results are doubtful; see the notes after them."], "at_300_k_w_per_m_k": 0.784, "its_standard_error_over_the_cells": 0.007, "by_cell_at_300_k_w_per_m_k": {"1": 0.759, "2": 0.785, "3": 0.784, "4": 0.809, "5": 0.792, "6": 0.779}, "thermal_diffusivity_at_300_k_mm2_per_s": 0.322, "by_temperature_w_per_m_k": {"100 K": 0.392, "150 K": 0.539, "200 K": 0.649, "250 K": 0.728, "300 K": 0.784, "400 K": 0.854, "500 K": 0.892, "600 K": 0.915}, "notes_on_the_results": {"cautions": ["In cell 4, the Bragg reflections are near or over our limit for a glass, so there may be some crystalline order."]}}, "minimum_thermal_conductivity": {"method": "Cahill and Pohl's formula, for comparison, with the speeds of sound from Voigt's averages of VASP's r²SCAN+rVV10 elastic constants. For those a learned potential proposed how the ions follow a strain.", "known_error": "For about 75 oxides and nitrides, the value at 300 K was a median 1.0 times the measured one, and 0.7 to 1.6 for eight in ten. Such cells' Young's moduli average about a fifth under the measured ones, so the speeds are probably a tenth low.", "longitudinal_and_transverse_speeds_km_per_s": [5.1, 2.72], "at_300_k_w_per_m_k": 0.95, "at_high_temperature_w_per_m_k": 1.1}, "thermodynamics": {"method": "Our harmonic sums over the same r²SCAN+rVV10 modes of our DFT code, at constant volume.", "known_error": "They weren't checked against measurements. They leave out anharmonicity, expansion, the glass transition and the configurational entropy.", "heat_capacity_j_per_g_k": {"100 K": 0.129, "150 K": 0.192, "200 K": 0.242, "250 K": 0.279, "300 K": 0.306, "400 K": 0.339, "500 K": 0.358, "600 K": 0.369}, "vibrational_entropy_at_300_k_j_per_k_and_mole_of_atoms": 20.4, "zero_point_energy_mev_per_atom": 66.1}, "vibrations": {"method": "Our sums over the same harmonic r²SCAN+rVV10 modes and Allen–Feldman diffusivities of our DFT code, with the cells pooled. A participation ratio is 1 where all atoms share a mode's energy equally.", "known_error": "They weren't checked against measurements. In four cells of various glasses, VASP's wavenumbers agreed within about 5 cm⁻¹ (root mean square). So small a cell describes the lowest band poorly, and overstates a localised mode's participation ratio.", "columns": ["per cent of the modes", "their mean diffusivity in mm²/s", "per cent of the conductivity at 300 K", "their mean participation ratio at Γ", "per cent of the infrared intensity at Γ, by the Born charges of every cell"], "by_wavenumber_per_cm": {"0 to 50": [1.5, 0.885, 5.5, 0.17, 0.1], "50 to 100": [8.2, 0.467, 15.3, 0.23, 0.9], "100 to 150": [10.7, 0.379, 16.0, 0.25, 1.7], "150 to 200": [9.2, 0.336, 11.8, 0.3, 3.2], "200 to 250": [7.9, 0.25, 7.3, 0.31, 5.1], "250 to 300": [7.0, 0.24, 5.9, 0.32, 11.2], "300 to 350": [7.2, 0.272, 6.6, 0.32, 14.6], "350 to 400": [7.5, 0.296, 6.9, 0.33, 14.5], "400 to 450": [7.3, 0.3, 6.3, 0.3, 13.8], "450 to 500": [7.1, 0.289, 5.5, 0.3, 9.5], "500 to 550": [6.7, 0.269, 4.4, 0.28, 8.3], "550 to 600": [5.6, 0.259, 3.2, 0.26, 6.7], "600 to 650": [4.2, 0.255, 2.2, 0.23, 3.9], "650 to 700": [3.3, 0.257, 1.5, 0.23, 2.3], "700 to 750": [2.9, 0.208, 1.0, 0.18, 1.7], "750 to 800": [2.2, 0.114, 0.4, 0.1, 1.2], "800 to 850": [1.0, 0.102, 0.1, 0.06, 0.9], "850 to 900": [0.3, 0.035, 0.0, 0.04, 0.4], "900 to 950": [0.1, 0.024, 0.0, 0.01, 0.1]}}, "dielectric_response": {"method": "Perturbation theory in r²SCAN+rVV10 by our DFT code, on a shifted 2×2×2 mesh, with the ions' part from the harmonic modes at Γ. One soft mode can dominate that part in a cell, so these are medians over every cell.", "known_error": "These weren't themselves checked against measurements. In 356 oxide cells both constants were a median 2% above those of a method in VASP, whose static constant erred by about 25% against measured oxides. That one was 1.6 to 1.8 times too high for five of nine films with much La or Zr, and only 0.4 to 0.6 of the four highest measured constants, those of Nb₂O₅, SrTa₂O₆, LaLuO₃ and a bismuth borate.", "electronic_dielectric_constant": 4.87, "static_dielectric_constant": 20.9, "mean_born_charges_e": {"Hf": 4.64, "Mg": 2.14, "N": -3.11, "O": -2.53, "Y": 3.9}}, "run_times": ["r²SCAN+rVV10 relaxation, perturbation theory with a field and Allen–Feldman sums in our DFT code, 6 runs (100 to 102 atoms): 741 to 868 s each on 16 vCPUs (AMD EPYC)."]}